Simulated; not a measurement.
{"formula": "Mg", "space_group": "P6_3/mmc", "property": "the optical frequencies, with the atoms that move in each", "method": {"name": "lattice dynamics at Γ, starting from the crystal as relaxed in PBE", "program": "our DFT code", "run_in": "PBE", "as_run": ["Our DFT code calculated the vibrations at Γ by perturbation theory in PBE, for the relaxed crystal."], "in_general": "The harmonic frequencies at the zone centre of the primitive cell are calculated in the ground state's own method and magnetic order, for a metal or an insulator. They leave out the longitudinal shift, anharmonicity and the rest of the zone, so they can't show that a crystal is stable. Against 15 or more crystals' measurements, r²SCAN's and HSE06's highest frequency was typically 2 or 3% off, more if soft. Our DFT code gives the force constants, or VASP the forces on displaced atoms, from which our own scripts take them. The scripts impose the crystal's symmetry and the acoustic sum rule, and find the modes."}, "notes": ["Our DFT code calculated the vibrations at Γ by perturbation theory in PBE, for the relaxed crystal."], "structure": {"cell": {"a": 3.195, "c": 5.19}, "sites": [["Mg", "2c", "1/3", "2/3", 0.25]], "relaxed_in": "PBE", "starting_structure": "a measured one from the Crystallography Open Database"}, "values": {"lowest_optical_vibration_at_Γ_in_cm⁻¹": 125, "highest_vibration_at_Γ_without_the_longitudinal_shift_in_cm⁻¹": 248}, "notes_on_the_results": {"notes": ["Optical vibrations at Γ in cm⁻¹: 125 (×2), 248.", "The root mean square of all the frequencies at Γ, with the three acoustic ones as zero, is 124 cm⁻¹."]}, "run_times": {"this_calculation": ["Our DFT code, PBE DFPT Γ-point phonons with their ground state (2 atoms, 5,733 k-points): 9 s on 16 vCPUs (AMD EPYC)."]}}